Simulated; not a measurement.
{"material": "amorphous Al₃O₃N", "defect": "Si in place of Al", "method": "These results are calculated by density functional theory, in the hybrid HSE06 unless a key names another functional. The film is modelled by 6 periodic cells, with no surface, which were chosen from 12 for a low energy and a wide gap. First the learned potential PET-MAD-S 1.6 quenched them from the melt at about 60 K/ps, with springs to keep hot anions from pairing. r²SCAN then aged each by keeping whichever of over 100 local disturbances lowered it, and r²SCAN+rVV10 relaxed it to zero stress. Plain r²SCAN then relaxed its atoms once more. Each site is a random Al atom of a cell. The film only relaxes about the defect, and isn't melted or annealed with it, so an impurity that was there during growth may be bonded otherwise. Our plane-wave PAW DFT code relaxed each charge at fixed volume and spin, first in r²SCAN (500 eV) from distorted starts and from the neighbouring charges' structures, and then in HSE06 (450 eV) from the best of those, at the k-point (¼, ¼, ¼), with Γ too for the band edges. Spin–orbit coupling and zero-point motion are left out. Charged cells have Kumagai and Oba's correction, and vertical levels that of Gake et al., both in our own code, with the film's dielectric constants from perturbation theory in r²SCAN, at Γ in one to three of its cells.", "known_error": "In our tests, mostly on vacancies, H and main-group guests in oxides and nitrides, a site's thermodynamic level in HSE06 moved by 0.05 eV in VASP at the same structures (root mean square), by 0.2 in a cell four times as large, and by 0.2 with 60% more starts, which moved a mean of six sites by 0.1. Most hardly moved, and a few by 1 eV or more. Those starts moved HSE06's vertical levels by 0.4 eV, and formation energies in both HSE06 and r²SCAN by 0.2, apart from two sites in Si₃N₄. Where we compared them, HSE06's gaps of such cells lay from about 1.5 eV under measured ones (SiO₂ and AlN) to about 1 over (Nb₂O₅), so whether a level near an edge is in a real film's gap isn't settled.", "check_against_measurements": "We found no measured level of an identified defect in an amorphous nitride. In HSE06, eleven vertical levels in amorphous oxides were 0.9 eV from measured absorption, photoemission and detrapping energies (root mean square), which misses our bar of 0.6, though an absorption also has the attraction that these leave out. The error in a change was 1.2 eV, against 2.1 for predicting none. HSE06's thermodynamic levels in two silicate glasses failed against redox potentials in melts: under 80% of pairs were in order, and changes were worse than predicting none. A melt compensates each charge and these cells don't, and the errors follow the defect's charge, by about 1 eV for each unit.", "definitions": "A level is the Fermi level at which two relaxed charges are equal in energy, whatever barrier lies between them. A vertical level keeps the atoms of its first charge, and has no attraction between electron and hole. Each method's edges are its own highest filled and lowest empty levels of the same cell with nothing added. They can be tail states, and they and the film's own traps can lie on the miscoordinated atoms that a fast quench leaves. U is the level at which a charge gains an electron less that at which it loses one. It is given only at sites where every carrier is on or beside the defect, and the spin on the Si changes in both steps with no bond between anions made or broken, so its mean needn't be the difference of the mean levels. A carrier counts as spread if under about half of it lies in a sphere of 15 atoms' volume. So small a cell can't hold a shallow, hydrogen-like state. A state with no unpaired electron is spin-restricted. Each method has its own state of each charge, which is the lowest that it found, except that one with a spread carrier has to be 0.7 eV lower to count, and one with a carrier trapped elsewhere 0.5 eV. Charges that weren't tried can be lower, as the film itself can trap further carriers. A bond is any contact within 0.45 Å of the covalent radii's sum that no third atom bridges at over 80°. Formation energies have the Fermi level at the method's own valence edge, and exchange atoms with Si and fcc Al. They leave out what the glass itself gained, where undoing the defect shows a gain. If the Si held all the change, its formal valence would be the charge plus 3. An atom's spin or share is that in its Voronoi cell.", "charges_tried": ["+1", "0", "−1"], "site": "6 of 6", "place_angstrom": [3.97, 7.96, 8.19], "bonds_of_the_Al_that_was_there_in_r2scan": "O at 1.77, O at 1.77, O at 1.80, N at 1.86 Å", "the_host_cells_atoms_by_number_of_bonds_in_r2scan": {"Al": {"4": 30, "5": 16, "6": 2}, "N": {"3": 3, "4": 13}, "O": {"3": 41, "4": 7}}, "structure_before_relaxing_made_from_the_r2scan_host": {"lattice_angstrom": [[10.571, -0.073, -0.04], [-0.075, 10.86, 0.079], [-0.041, 0.079, 10.579]], "positions_angstrom": {"Al1": [8.94, 5.71, 9.36], "Al2": [2.01, 1.91, 4.9], "Al3": [0.2, 10.23, 4.51], "Al4": [6.07, 4.54, 8.64], "Al5": [5.34, 1.67, 9.8], "Al6": [-0.13, 4.74, 6.77], "Al7": [8.74, 5.24, 4.25], "Al8": [7.99, 3.13, 10.71], "Al9": [10.03, 6.71, 1.65], "Al10": [9.63, 2.26, 4.95], "Al11": [1.57, 8.31, 3.0], "Al12": [0.08, 1.65, 10.36], "Al13": [0.91, 4.6, 4.06], "Al14": [5.03, 9.9, 1.09], "Al15": [8.02, 10.0, 6.24], "Al16": [2.28, 0.01, 1.42], "Al17": [7.71, 8.81, 0.85], "Al18": [6.19, 1.69, 6.81], "Al19": [2.73, 2.69, -0.15], "Al20": [0.58, 1.85, 7.75], "Al21": [6.01, 4.5, 5.49], "Al22": [3.66, 4.23, 3.68], "Al23": [4.29, 7.11, 2.81], "Al24": [0.39, 4.37, 10.06], "Al25": [6.89, 2.9, 3.47], "Al26": [0.96, 7.15, 8.51], "Al27": [0.68, 9.63, 7.32], "Al28": [5.46, 6.88, 0.22], "Al29": [6.91, 6.31, 2.73], "Al30": [8.07, 0.53, 8.9], "Al31": [3.58, 2.64, 7.57], "Al32": [5.37, 4.1, 1.15], "Al33": [3.34, 5.34, 9.46], "Al34": [7.77, 6.62, 6.83], "Al35": [6.03, 8.68, 5.1], "Al36": [4.52, 1.37, 3.05], "Al37": [3.59, 10.78, 6.03], "Al38": [0.26, 7.02, 5.55], "Al39": [7.05, 8.45, 8.53], "Al40": [7.52, 11.0, 3.33], "Al41": [3.05, -0.09, 9.0], "Al42": [10.13, 9.89, 1.95], "Al43": [3.09, 5.43, 6.42], "Al44": [9.74, 9.33, 10.04], "Al45": [2.92, 8.38, 5.62], "Al46": [2.58, 8.2, 10.83], "Al47": [1.9, 5.64, 1.59], "N48": [0.14, 8.69, 8.81], "N49": [0.01, 5.43, 8.49], "N50": [9.47, 8.42, 1.13], "N51": [4.31, 8.11, 1.16], "N52": [7.45, 0.49, 7.2], "N53": [2.71, 7.12, 9.28], "N54": [7.9, 9.62, 9.66], "N55": [7.01, 4.77, 4.01], "N56": [1.32, 5.42, 5.65], "N57": [7.09, 8.33, 6.63], "N58": [5.13, 5.26, 10.09], "N59": [9.25, 6.0, 5.9], "N60": [1.43, 7.4, 1.42], "N61": [3.48, 4.44, 7.88], "N62": [2.2, 4.49, 0.18], "N63": [1.21, 10.09, 2.79], "O64": [1.08, 2.79, 9.23], "O65": [9.74, 1.16, 8.77], "O66": [9.87, 5.59, 0.27], "O67": [1.92, 9.99, 5.71], "O68": [6.73, 9.95, 1.81], "O69": [4.72, 3.17, 2.85], "O70": [8.3, 1.82, 3.95], "O71": [3.13, 5.62, 2.83], "O72": [9.85, 9.91, 6.1], "O73": [6.52, 5.28, 7.01], "O74": [3.47, 1.07, 4.45], "O75": [7.2, 1.65, 10.07], "O76": [4.47, 1.2, 6.82], "O77": [6.24, 2.77, 5.45], "O78": [7.74, 4.36, 9.42], "O79": [10.08, 2.88, 6.63], "O80": [7.02, 7.21, 0.99], "O81": [1.45, 0.26, 8.03], "O82": [3.75, 7.12, 6.61], "O83": [4.87, 10.8, 10.08], "O84": [4.46, 9.4, 5.41], "O85": [5.84, 7.48, 3.78], "O86": [4.27, 4.78, 5.21], "O87": [4.53, 2.68, 0.38], "O88": [7.04, 3.47, 1.54], "O89": [7.08, 10.03, 4.72], "O90": [3.51, 9.62, 7.82], "O91": [3.01, 7.87, 3.92], "O92": [5.48, 7.89, 9.13], "O93": [0.49, 5.39, 2.6], "O94": [2.13, 3.34, 3.87], "O95": [10.22, -0.06, 0.38], "O96": [9.8, 2.95, 0.26], "O97": [0.29, 8.17, 4.24], "O98": [2.08, 2.31, 6.61], "O99": [2.36, 9.97, 10.57], "O100": [8.01, 6.91, 8.58], "O101": [8.71, 6.39, 2.9], "O102": [9.22, 10.39, 3.33], "O103": [3.4, 1.7, 9.1], "O104": [0.41, 1.23, 4.7], "O105": [5.68, 2.77, 8.27], "O106": [5.38, 5.71, 2.01], "O107": [9.87, 3.87, 4.27], "O108": [1.27, 7.86, 6.74], "O109": [6.21, 1.24, 3.05], "O110": [3.98, 0.13, 1.93], "O111": [1.74, 1.57, 0.8], "Si112": [3.97, 7.96, 8.19]}}, "gap_in_hse06_ev": 3.96, "gap_in_r2scan_ev": 3.12, "levels": [{"charges": "+1/0", "above_valence_edge_in_hse06_ev": 4.44, "below_conduction_edge_in_hse06_ev": -0.47, "above_valence_edge_in_r2scan_ev": 3.73, "notes_on_hse06": ["Here it lies above the conduction edge, so charge 0 is at best metastable."]}, {"charges": "0/−1", "above_valence_edge_in_hse06_ev": 2.79, "below_conduction_edge_in_hse06_ev": 1.17, "above_valence_edge_in_r2scan_ev": 2.25}, {"charges": "+1/−1", "above_valence_edge_in_hse06_ev": 3.61, "below_conduction_edge_in_hse06_ev": 0.35, "above_valence_edge_in_r2scan_ev": 2.99}], "vertical_levels": [{"from_charge": "0", "to_charge": "+1", "above_valence_edge_in_hse06_ev": 2.18, "below_conduction_edge_in_hse06_ev": 1.78}, {"from_charge": "−1", "to_charge": "0", "above_valence_edge_in_hse06_ev": 0.53, "below_conduction_edge_in_hse06_ev": 3.44}], "u_by_charge_in_hse06_ev": {"0": -1.64}, "states_in_hse06": [{"charge": "+1", "unpaired_electrons": 0, "lowest_of_the_charges_tried_at_fermi_levels": "below 3.61 eV", "formation_energy_in_r2scan_ev": -0.2, "correction_included_in_hse06_ev": 0.2, "bonds_of_the_added_Si": "O at 1.61, O at 1.65, O at 1.69, N at 1.72 Å", "unpaired_electrons_tried_in_either_method": [0], "starts": {"HSE06": 1, "r²SCAN": 7}, "largest_force_ev_per_angstrom": 0.007, "relaxed_positions_of_atoms_that_moved_over_0.15_angstrom": {"Al37": [3.62, 10.88, 5.77], "O82": [3.77, 7.14, 6.76], "O90": [3.47, 9.41, 7.99], "O92": [5.38, 7.83, 9.02]}}, {"charge": "0", "unpaired_electrons": 1, "carriers": "on or beside the defect", "formation_energy_in_r2scan_ev": 3.53, "bonds_of_the_added_Si": "O at 1.67, N at 1.80, O at 1.80, O at 1.82 Å", "atoms_with_most_spin": [{"atom": "Si112", "spin": 0.45}, {"atom": "O92", "spin": 0.14, "from_the_added_atom_angstrom": 1.8, "bonds": "Al at 1.80, Si at 1.80, Al at 1.89 Å"}, {"atom": "O82", "spin": 0.12, "from_the_added_atom_angstrom": 1.8, "bonds": "Al at 1.78, Al at 1.80, Si at 1.82 Å"}], "unpaired_electrons_tried_in_either_method": [1], "starts": {"HSE06": 1, "r²SCAN": 12}, "largest_force_ev_per_angstrom": 0.008, "relaxed_positions_of_atoms_that_moved_over_0.15_angstrom": {"Al37": [3.61, 10.86, 5.79], "O82": [3.6, 7.09, 6.61], "O90": [3.53, 9.34, 7.97], "O92": [5.45, 8.06, 9.36], "Si112": [4.09, 7.78, 8.22]}}, {"charge": "−1", "unpaired_electrons": 0, "carriers": "on or beside the defect", "lowest_of_the_charges_tried_at_fermi_levels": "above 3.61 eV", "formation_energy_in_r2scan_ev": 5.78, "correction_included_in_hse06_ev": 0.15, "bonds_of_the_added_Si": "O at 1.70, O at 1.75, N at 1.84 Å", "unpaired_electrons_tried_in_either_method": [0, 2], "starts": {"HSE06": 1, "r²SCAN": 20}, "largest_force_ev_per_angstrom": 0.042, "relaxed_positions_of_atoms_that_moved_over_0.15_angstrom": {"Al14": [5.09, 9.72, 0.89], "Al17": [7.59, 8.71, 0.69], "Al23": [4.23, 7.08, 2.95], "Al28": [5.51, 6.85, 0.53], "Al29": [6.92, 6.26, 2.87], "Al36": [4.54, 1.34, 2.91], "Al37": [3.61, 10.85, 5.82], "Al39": [6.79, 8.5, 8.62], "N51": [4.19, 8.02, 1.33], "N54": [7.99, 9.68, 9.48], "O80": [7.11, 7.04, 1.29], "O85": [5.79, 7.39, 3.92], "O90": [3.38, 9.41, 7.87], "O92": [5.97, 8.47, 10.25], "O100": [7.84, 6.91, 8.68], "O101": [8.77, 6.4, 3.06]}}]}